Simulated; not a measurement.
{"series": "Ions by the loss of OEt from GaMeₙ(OEt), in the gas", "what_changes": "the number of Me ligands, n", "about": "These values are gathered from the members' own records, and the series may have further members that aren't given here. A pair of members is compared in the methods that have both. The methods disagree on it if two put it in opposite orders, each by more than any stated margin, and it's otherwise too close to tell if one is within that margin. Signs are counted likewise. A percentage is null where the mean size is within the margin. Agreement between methods doesn't show that they're right.", "quantities": [{"quantity": "the threshold at 0 K of dissociative attachment, with the electron on what is lost, in eV", "methods_and_checks": ["A threshold is the least energy that an electron has to bring for the parts at rest, with no barrier or resonance calculated, and a negative one means that the step gives out energy. Single points in PySCF, in a triple-zeta basis with diffuse functions (quadruple zeta for CCSD(T)), on ωB97X-D3(BJ) structures, with a shared spin–orbit shift and, unless the value is vertical, zero-point energy. A member may never have been made. Each ion has the lowest form that any start reached. Other isomers weren't searched for, and may lie lower. Thresholds of attachment aren't checked against measurements."], "members": [{"member": "e⁻ + Ga(OEt) → Ga + OEt⁻", "ωB97M-V": 2.44, "PBE0-D3(BJ)": 2.41, "r²SCAN-D4": 2.42, "B2GP-PLYP-D3(BJ)": 2.54, "CCSD(T)": 2.48}, {"member": "e⁻ + GaMe(OEt) → GaMe + OEt⁻", "ωB97M-V": 0.62, "PBE0-D3(BJ)": 0.75, "r²SCAN-D4": 0.84, "B2GP-PLYP-D3(BJ)": 0.76, "CCSD(T)": 0.69}, {"member": "e⁻ + GaMe2(OEt) → GaMe2 + OEt⁻", "ωB97M-V": 2.46, "PBE0-D3(BJ)": 2.38, "r²SCAN-D4": 2.34, "B2GP-PLYP-D3(BJ)": 2.52, "CCSD(T)": 2.57}], "agreement": {"margin": 0.05, "all methods": {"on_each_member's_sign": {"agree": 3, "disagree": 0}, "on_each_pair's_order": {"agree": 2, "disagree": 1}}, "PBE0-D3(BJ) against ωB97M-V": {"on_each_member's_sign": {"agree": 3, "disagree": 0}, "on_each_pair's_order": {"agree": 2, "disagree": 0, "too_close_to_tell": 1}, "mean_difference": 0.00667, "mean_absolute_difference_as_percent_of_the_mean_size": 4.3, "mean_absolute_difference_in_changes_between_members_as_percent_of_their_mean_size": 11.4}, "r²SCAN-D4 against ωB97M-V": {"on_each_member's_sign": {"agree": 3, "disagree": 0}, "on_each_pair's_order": {"agree": 2, "disagree": 0, "too_close_to_tell": 1}, "mean_difference": 0.0267, "mean_absolute_difference_as_percent_of_the_mean_size": 6.5, "mean_absolute_difference_in_changes_between_members_as_percent_of_their_mean_size": 18.5}, "B2GP-PLYP-D3(BJ) against ωB97M-V": {"on_each_member's_sign": {"agree": 3, "disagree": 0}, "on_each_pair's_order": {"agree": 2, "disagree": 0, "too_close_to_tell": 1}, "mean_difference": 0.1, "mean_absolute_difference_as_percent_of_the_mean_size": 5.4, "mean_absolute_difference_in_changes_between_members_as_percent_of_their_mean_size": 4.3}, "CCSD(T) against ωB97M-V": {"on_each_member's_sign": {"agree": 3, "disagree": 0}, "on_each_pair's_order": {"agree": 2, "disagree": 0, "too_close_to_tell": 1}, "mean_difference": 0.0733, "mean_absolute_difference_as_percent_of_the_mean_size": 4.0, "mean_absolute_difference_in_changes_between_members_as_percent_of_their_mean_size": 3.8}}}, {"quantity": "the threshold at 0 K of dissociative ionisation, in eV", "methods_and_checks": ["A threshold is the least energy that an electron has to bring for the parts at rest, with no barrier or resonance calculated, and a negative one means that the step gives out energy. Single points in PySCF, in a triple-zeta basis with diffuse functions (quadruple zeta for CCSD(T)), on ωB97X-D3(BJ) structures, with a shared spin–orbit shift and, unless the value is vertical, zero-point energy. A member may never have been made. Each ion has the lowest form that any start reached. Other isomers weren't searched for, and may lie lower. The check that follows covers only the members that are marked as within it. On 16 measured thresholds of dissociative ionisation (of halomethanes, three hydrides and three carbonyls), ωB97M-V is off by a mean of 0.25 eV (2.1%), which passes the limit of 3% that was set beforehand, as do its trends."], "members": [{"member": "e⁻ + Ga(OEt) → Ga⁺ + OEt + 2 e⁻", "note": "OEt keeps 1 imaginary mode, of up to 64i cm⁻¹, which pushing the atoms that way didn't remove.", "ωB97M-V": 9.9, "PBE0-D3(BJ)": 9.91, "r²SCAN-D4": 10.08, "B2GP-PLYP-D3(BJ)": 10.09, "CCSD(T)": 10.11}, {"member": "e⁻ + GaMe(OEt) → GaMe⁺ + OEt + 2 e⁻", "note": "OEt keeps 1 imaginary mode, of up to 64i cm⁻¹, which pushing the atoms that way didn't remove.", "ωB97M-V": 9.98, "PBE0-D3(BJ)": 9.92, "r²SCAN-D4": 10.06, "B2GP-PLYP-D3(BJ)": 10.13, "CCSD(T)": 10.23}, {"member": "e⁻ + GaMe2(OEt) → GaMe2⁺ + OEt + 2 e⁻", "note": "OEt keeps 1 imaginary mode, of up to 64i cm⁻¹, which pushing the atoms that way didn't remove.", "ωB97M-V": 9.89, "PBE0-D3(BJ)": 9.75, "r²SCAN-D4": 9.84, "B2GP-PLYP-D3(BJ)": 10.0, "CCSD(T)": 10.18}], "agreement": {"margin": 0.05, "all methods": {"on_each_member's_sign": {"agree": 3, "disagree": 0}, "on_each_pair's_order": {"agree": 0, "disagree": 1, "too_close_to_tell": 2}}, "PBE0-D3(BJ) against ωB97M-V": {"on_each_member's_sign": {"agree": 3, "disagree": 0}, "on_each_pair's_order": {"agree": 1, "disagree": 0, "too_close_to_tell": 2}, "mean_difference": -0.0633, "mean_absolute_difference_as_percent_of_the_mean_size": 0.7, "mean_absolute_difference_in_changes_between_members_as_percent_of_their_mean_size": 166.7}, "r²SCAN-D4 against ωB97M-V": {"on_each_member's_sign": {"agree": 3, "disagree": 0}, "on_each_pair's_order": {"agree": 1, "disagree": 0, "too_close_to_tell": 2}, "mean_difference": 0.07, "mean_absolute_difference_as_percent_of_the_mean_size": 1.0, "mean_absolute_difference_in_changes_between_members_as_percent_of_their_mean_size": 255.6}, "B2GP-PLYP-D3(BJ) against ωB97M-V": {"on_each_member's_sign": {"agree": 3, "disagree": 0}, "on_each_pair's_order": {"agree": 1, "disagree": 0, "too_close_to_tell": 2}, "mean_difference": 0.15, "mean_absolute_difference_as_percent_of_the_mean_size": 1.5, "mean_absolute_difference_in_changes_between_members_as_percent_of_their_mean_size": 88.9}, "CCSD(T) against ωB97M-V": {"on_each_member's_sign": {"agree": 3, "disagree": 0}, "on_each_pair's_order": {"agree": 1, "disagree": 0, "too_close_to_tell": 2}, "mean_difference": 0.25, "mean_absolute_difference_as_percent_of_the_mean_size": 2.5, "mean_absolute_difference_in_changes_between_members_as_percent_of_their_mean_size": 88.9}}}, {"quantity": "the threshold at 0 K of dissociative attachment, with the electron on what remains, in eV", "methods_and_checks": ["A threshold is the least energy that an electron has to bring for the parts at rest, with no barrier or resonance calculated, and a negative one means that the step gives out energy. Single points in PySCF, in a triple-zeta basis with diffuse functions (quadruple zeta for CCSD(T)), on ωB97X-D3(BJ) structures, with a shared spin–orbit shift and, unless the value is vertical, zero-point energy. A member may never have been made. Each ion has the lowest form that any start reached. Other isomers weren't searched for, and may lie lower. Thresholds of attachment aren't checked against measurements."], "members": [{"member": "e⁻ + Ga(OEt) → Ga⁻ + OEt", "note": "One determinant may give only part of the spin–orbit lowering of the free Ga⁻, so thresholds that produce it may be too high. OEt keeps 1 imaginary mode, of up to 64i cm⁻¹, which pushing the atoms that way didn't remove.", "ωB97M-V": 3.81, "PBE0-D3(BJ)": 3.54, "r²SCAN-D4": 3.5, "B2GP-PLYP-D3(BJ)": 3.97, "CCSD(T)": 3.88}, {"member": "e⁻ + GaMe2(OEt) → GaMe2⁻ + OEt", "note": "OEt keeps 1 imaginary mode, of up to 64i cm⁻¹, which pushing the atoms that way didn't remove.", "ωB97M-V": 3.03, "PBE0-D3(BJ)": 2.95, "r²SCAN-D4": 2.95, "B2GP-PLYP-D3(BJ)": 3.19, "CCSD(T)": 3.17}], "agreement": {"margin": 0.05, "all methods": {"on_each_member's_sign": {"agree": 2, "disagree": 0}, "on_each_pair's_order": {"agree": 1, "disagree": 0}}, "PBE0-D3(BJ) against ωB97M-V": {"on_each_member's_sign": {"agree": 2, "disagree": 0}, "on_each_pair's_order": {"agree": 1, "disagree": 0}, "mean_difference": -0.175, "mean_absolute_difference_as_percent_of_the_mean_size": 5.1, "mean_absolute_difference_in_changes_between_members_as_percent_of_their_mean_size": 24.4}, "r²SCAN-D4 against ωB97M-V": {"on_each_member's_sign": {"agree": 2, "disagree": 0}, "on_each_pair's_order": {"agree": 1, "disagree": 0}, "mean_difference": -0.195, "mean_absolute_difference_as_percent_of_the_mean_size": 5.7, "mean_absolute_difference_in_changes_between_members_as_percent_of_their_mean_size": 29.5}, "B2GP-PLYP-D3(BJ) against ωB97M-V": {"on_each_member's_sign": {"agree": 2, "disagree": 0}, "on_each_pair's_order": {"agree": 1, "disagree": 0}, "mean_difference": 0.16, "mean_absolute_difference_as_percent_of_the_mean_size": 4.7, "mean_absolute_difference_in_changes_between_members_as_percent_of_their_mean_size": 0.0}, "CCSD(T) against ωB97M-V": {"on_each_member's_sign": {"agree": 2, "disagree": 0}, "on_each_pair's_order": {"agree": 1, "disagree": 0}, "mean_difference": 0.105, "mean_absolute_difference_as_percent_of_the_mean_size": 3.1, "mean_absolute_difference_in_changes_between_members_as_percent_of_their_mean_size": 9.0}}}]}